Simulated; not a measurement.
{"formula": "Co3Al", "space_group": "Cmcm", "property": "electric field gradients and quadrupole couplings", "method": {"name": "r²SCAN", "program": "dft", "known_error": "In our tests on 74 crystals, none a known magnet or with a U, 83 quadrupole couplings lay typically 10% from the measured ones, but small ones can be far off, and in four salts with nearly degenerate d orbitals Fe's Mössbauer splittings were mostly 1.6 to 3 times too large."}, "notes": ["The gradients are for atoms at rest. Vzz is the tensor's principal value of largest size. A coupling is the size of eQVzz/h, for the isotope's tabulated quadrupole moment Q (Stone, IAEA, INDC(NDS)-0833, 2021). A site's number counts its element's sites in the structure's order.", "The gradients are those of the magnetic state, whose order, uneven filling of the orbitals or slight distortion can give a site a gradient or an asymmetry that the structure's symmetry forbids. Where it makes a site's atoms differ, the largest is given. An NQR line leaves out the hyperfine field of that order, which would split it.", "The remaining notes are on the crystal's structure and ground state.", "r²SCAN puts the magnetic metals Cr, Fe and Co too low in energy beside many of their compounds, so one that has been made can seem unstable, most of all where that element is among its competing phases.", "r²SCAN can give a metal moments that are too large, or that the real one lacks, and can choose the wrong order."], "caution": "Some of these results are doubtful; see the notes after them.", "structure": {"cell": {"a": 5.653, "b": 8.009, "c": 4.02}, "sites": [["Co", "4c", 0, 0.1286, 0.25], ["Co", "8g", 0.2434, 0.8774, 0.25], ["Al", "4c", 0, 0.6261, 0.25]], "relaxed_in": "r²SCAN", "starting_structure": "a calculated one from the Open Quantum Materials Database"}, "values": {"sites": {"Co1": {"Vzz_1e21_V_per_m2": 0.36, "asymmetry": 0.48, "isotope": "59Co", "quadrupole_coupling_size_MHz": 3.64, "highest_NQR_line_MHz": 0.761}, "Co2": {"Vzz_1e21_V_per_m2": -1.57, "asymmetry": 0.38, "isotope": "59Co", "quadrupole_coupling_size_MHz": 16.0, "highest_NQR_line_MHz": 3.37}, "Al": {"Vzz_1e21_V_per_m2": 0.13, "asymmetry": 0.62, "Vzz_axis": "along c", "isotope": "27Al", "quadrupole_coupling_size_MHz": 0.475, "highest_NQR_line_MHz": 0.134}}}, "ground_state": {"method": "r²SCAN", "program": "dft", "energy_above_hull_meV_per_atom": 37, "magnetic_order": "ferromagnetic"}, "notes_on_the_results": {"notes": ["By Löwdin's projections, Al's p orbital along the axis of Vzz holds 0.91 electrons, and the two across it 0.93 each on average. These counts move charge from anions to cations, so they compare only between sites with like neighbours, and to about 0.03 electron. In our tests an imbalance of under 0.2 electron followed the gradient poorly.", "At Co1 and Co2, a coarser mesh of k-points may change the gradient by up to a quarter, or by 0.04 × 10²¹ V/m² where it is small.", "The remaining notes are on the crystal's structure and ground state.", "The crystal's relaxation began in space group P6_3/mmc with 8 atoms in the primitive cell, and didn't keep that symmetry."]}, "run_times": {"this_property": ["r²SCAN single point with electric field gradients, 2 runs (16 atoms, spin-polarised): 58 s (490 k-points) and 74 s (1,008 k-points) on 16 vCPUs.", "r²SCAN single point (16 atoms, 600 k-points, spin-polarised): 68 s on 16 vCPUs (AMD EPYC).", "Together these used 53 vCPU-minutes."]}}